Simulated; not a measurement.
{"formula": "Na3Pr2TmSe6", "space_group": "C2/m", "property": "band gap", "method": {"name": "HSE06, without phonons or spin–orbit coupling", "program": "our DFT code", "known_error": "In our tests on six semiconductors with 4f electrons in the core, HSE06's gap was narrower than the measured one, mostly an edge of absorption, by 0.35 eV on average and by up to 0.6."}, "notes": ["Real 4f levels can lie within the gap, and absorb light below it.", "Coordinates of k are in the reciprocal axes of the conventional cell.", "The remaining notes are on the crystal's structure and ground state.", "Pr and Tm are calculated as trivalent, with their 4f electrons held in the core, so those moments and levels are left out. Their PAW files are pslibrary's, regenerated with an added f projector that was set by agreement with VASP.", "Tm's empty 4f level may really lie below the conduction band, and narrow the gap."], "values": {"band_gap_eV": 2.56, "gap_type": "indirect", "valence_top_at": "Γ", "conduction_bottom_at": "zone-boundary point k = (0, 1, 0)", "least_direct_gap_eV": 2.93, "least_direct_gap_at": "zone-boundary point k = (0.5, 0.5, −0.5)"}, "structure": {"cell": {"a": 7.286, "b": 12.622, "c": 7.295, "beta": 109.5}, "sites": [["Na", "2a", 0, 0, 0], ["Na", "4g", 0, 0.3316, 0], ["Pr", "4h", 0, 0.1663, 0.5], ["Tm", "2d", 0, 0.5, 0.5], ["Se", "4i", 0.2595, 0, 0.7369], ["Se", "8j", 0.2393, 0.3399, 0.7381]], "relaxed_in": "r²SCAN+rVV10", "starting_structure": "a calculated one from the Alexandria database"}, "ground_state": {"method": "r²SCAN+rVV10", "program": "our DFT code", "energy_above_hull_meV_per_atom": 8, "band_gap_eV": 2.11, "magnetic_order_without_4f_moments": "none"}, "run_times": {"this_property": ["Our DFT code, HSE06 single point with band energies (12 atoms, 36 k-points, bands at 4 k-points): 98 s on 16 vCPUs (AMD EPYC)."]}}